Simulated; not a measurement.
{"formula": "Sr16Cu8O16(BO3)(CO3)7", "space_group": "P1", "property": "relaxed structure and formation energy", "method": {"name": "r²SCAN", "program": "dft", "known_error": "On oxides and halides in our tests, it missed measured formation enthalpies by 0.07 eV per atom and volumes by 1% on average. Its competing phases and elements may have used any of our builds. Put on one zero, their energies agreed within 0.13 meV per atom in nine of ten, but about one magnetic run in fifty ended in another state."}, "notes": ["The hull is built from a list of measured and predicted phases of these elements, in the same method. Most of those were relaxed by a learned potential and then loosely by DFT, which in a few left the potential's cell as it was.", "In our tests the cohesive energies of 22 transition metals missed by 0.4 eV per atom on average, and a compound carries its elements' errors in proportion.", "The states at the Fermi level are averaged over about 0.1 eV.", "A label such as Sr1 counts that element's sites, in the structure's order.", "Without a U, r²SCAN can turn an insulating oxide or halide with moments into a metal.", "r²SCAN can give a metal moments that are too large, or that the real one lacks, and can choose the wrong order."], "caution": "Some of these results are doubtful; see the notes after them.", "structure": {"cell": {"a": 9.336, "b": 9.282, "c": 10.917, "alpha": 89.91, "beta": 90.08, "gamma": 71.92}, "sites": [["Sr", "1a", 0, 0, 0], ["Sr", "1a", -0.0009, 0.5087, 0.7656], ["Sr", "1a", 0.0159, 0.5203, 0.2466], ["Sr", "1a", 0.238, 0.761, 0.2608], ["Sr", "1a", 0.2332, 0.7367, 0.7501], ["Sr", "1a", 0.2647, 0.261, 0.0179], ["Sr", "1a", 0.2496, 0.2625, 0.4978], ["Sr", "1a", 0.482, 0.5077, -0.0036], ["Sr", "1a", 0.48, 0.4899, 0.5166], ["Sr", "1a", 0.506, 0.0151, 0.2385], ["Sr", "1a", 0.5006, 0.007, 0.7698], ["Sr", "1a", 0.7307, 0.2381, 0.7462], ["Sr", "1a", 0.7337, 0.25, 0.2624], ["Sr", "1a", 0.7491, 0.7588, 0.4968], ["Sr", "1a", 0.7616, 0.7731, 0.0144], ["Sr", "1a", 0.9798, 0.9866, 0.5166], ["Cu", "1a", 0.1142, 0.6232, 0.5056], ["Cu", "1a", 0.1281, 0.6362, 0.0051], ["Cu", "1a", 0.3635, 0.3705, 0.7569], ["Cu", "1a", 0.3773, 0.3879, 0.2566], ["Cu", "1a", 0.6268, 0.1343, 0.005], ["Cu", "1a", 0.6125, 0.1215, 0.505], ["Cu", "1a", 0.877, 0.8875, 0.2563], ["Cu", "1a", 0.865, 0.8722, 0.7565], ["B", "1a", 0.3697, 0.8949, 0.0109], ["C", "1a", 0.1131, 0.1513, 0.2603], ["C", "1a", 0.1105, 0.132, 0.7507], ["C", "1a", 0.3584, 0.883, 0.5063], ["C", "1a", 0.607, 0.6322, 0.7538], ["C", "1a", 0.6216, 0.6382, 0.2566], ["C", "1a", 0.8676, 0.3928, 1.0047], ["C", "1a", 0.858, 0.3831, 0.5086], ["O", "1a", -0.0031, 0.7543, 0.881], ["O", "1a", 0.0528, 0.0218, 0.755], ["O", "1a", 0.0045, 0.1951, 0.1837], ["O", "1a", 0.1198, 0.0484, 0.3406], ["O", "1a", 0.0608, 0.2363, 0.6703], ["O", "1a", 0.2169, 0.2177, 0.2598], ["O", "1a", 0.2131, 0.1362, 0.8273], ["O", "1a", 0.2415, 0.4972, 0.8804], ["O", "1a", 0.2548, 0.5153, 0.1311], ["O", "1a", 0.2499, 0.509, 0.3806], ["O", "1a", 0.2887, 0.7818, 0.5092], ["O", "1a", 0.2354, 0.493, 0.6312], ["O", "1a", 0.2615, 0.9551, 0.0982], ["O", "1a", 0.3603, 0.7843, 0.9306], ["O", "1a", 0.3228, 0.9911, 0.5838], ["O", "1a", 0.4596, 0.8726, 0.4243], ["O", "1a", 0.5024, 0.2639, 0.1319], ["O", "1a", 0.4981, 0.2561, 0.8809], ["O", "1a", 0.4899, 0.9544, 1.0032], ["O", "1a", 0.4869, 0.2456, 0.6314], ["O", "1a", 0.4935, 0.2541, 0.3819], ["O", "1a", 0.5115, 0.6786, 0.1816], ["O", "1a", 0.5605, 0.7368, 0.6732], ["O", "1a", 0.5461, 0.5242, 0.7572], ["O", "1a", 0.7257, 0.704, 0.2515], ["O", "1a", 0.6315, 0.5365, 0.3388], ["O", "1a", 0.7107, 0.6325, 0.8307], ["O", "1a", 0.7439, 1.003, 0.3797], ["O", "1a", 0.7351, -0.0072, 0.6305], ["O", "1a", 0.7551, 0.4292, 0.0775], ["O", "1a", 0.7518, 0.007, 0.8789], ["O", "1a", 0.7594, 0.0169, 0.1308], ["O", "1a", 0.8052, 0.4843, 0.5907], ["O", "1a", 0.8024, 0.2717, 0.5], ["O", "1a", 0.9679, 0.4629, 0.0124], ["O", "1a", 0.8839, 0.2901, 0.9224], ["O", "1a", 0.9822, 0.7412, 0.6313], ["O", "1a", 0.962, 0.3919, 0.4353], ["O", "1a", 0.9946, 0.7555, 0.3815], ["O", "1a", 1.0073, 0.7672, 0.1316]], "relaxed_in": "r²SCAN", "before_relaxation": {"source": "a calculated one from the Materials Project", "space_group": "P1", "cell": {"a": 9.456, "b": 9.459, "c": 11.07, "alpha": 89.39, "beta": 89.58, "gamma": 71.58}, "sites": [["Sr", "1a", 0, 0, 0], ["Sr", "1a", 0.0031, 0.5194, 0.7584], ["Sr", "1a", 0.0067, 0.5225, 0.254], ["Sr", "1a", 0.2351, 0.7538, 0.2428], ["Sr", "1a", 0.2438, 0.7495, 0.7573], ["Sr", "1a", 0.2534, 0.2531, 0.008], ["Sr", "1a", 0.2635, 0.2801, 0.5036], ["Sr", "1a", 0.4721, 0.4941, 0.0011], ["Sr", "1a", 0.4899, 0.5037, 0.4972], ["Sr", "1a", 0.4955, 0.0151, 0.25], ["Sr", "1a", 0.506, 0.019, 0.7598], ["Sr", "1a", 0.7317, 0.2487, 0.7512], ["Sr", "1a", 0.7354, 0.2477, 0.2498], ["Sr", "1a", 0.7468, 0.7647, 0.5049], ["Sr", "1a", 0.759, 0.7819, 0.0025], ["Sr", "1a", 0.9737, 0.9896, 0.5018], ["Cu", "1a", 0.1186, 0.6362, 0.5035], ["Cu", "1a", 0.1212, 0.6337, 0.0017], ["Cu", "1a", 0.368, 0.3844, 0.7523], ["Cu", "1a", 0.3692, 0.3839, 0.253], ["Cu", "1a", 0.6169, 0.1296, 0.003], ["Cu", "1a", 0.6181, 0.1329, 0.5018], ["Cu", "1a", 0.8679, 0.8849, 0.2517], ["Cu", "1a", 0.8712, 0.8838, 0.7525], ["B", "1a", 0.3713, 0.8886, 0.0131], ["C", "1a", 0.1004, 0.1493, 0.2595], ["C", "1a", 0.1252, 0.1258, 0.7479], ["C", "1a", 0.366, 0.8898, 0.4906], ["C", "1a", 0.6056, 0.6449, 0.756], ["C", "1a", 0.628, 0.6217, 0.2519], ["C", "1a", 0.8657, 0.3911, 0.9903], ["C", "1a", 0.8715, 0.3845, 0.5126], ["O", "1a", 0.0065, 0.7685, 0.8762], ["O", "1a", 0.0176, 0.0758, 0.7181], ["O", "1a", 0.0304, 0.2484, 0.1798], ["O", "1a", 0.0493, 0.0406, 0.2863], ["O", "1a", 0.1392, 0.2447, 0.6975], ["O", "1a", 0.2171, 0.1621, 0.3127], ["O", "1a", 0.2201, 0.0547, 0.8296], ["O", "1a", 0.2338, 0.4945, 0.8779], ["O", "1a", 0.2389, 0.5028, 0.1284], ["O", "1a", 0.249, 0.5164, 0.3775], ["O", "1a", 0.2485, 0.8775, 0.5442], ["O", "1a", 0.2558, 0.5228, 0.6271], ["O", "1a", 0.2727, 0.9685, 0.1012], ["O", "1a", 0.3492, 0.7627, 0.9644], ["O", "1a", 0.4191, 0.9963, 0.5172], ["O", "1a", 0.433, 0.7942, 0.4079], ["O", "1a", 0.4831, 0.2478, 0.1295], ["O", "1a", 0.4904, 0.2557, 0.8773], ["O", "1a", 0.4897, 0.9378, 0.9781], ["O", "1a", 0.4982, 0.2645, 0.6271], ["O", "1a", 0.5042, 0.2706, 0.3782], ["O", "1a", 0.5206, 0.5701, 0.2241], ["O", "1a", 0.5359, 0.7452, 0.6768], ["O", "1a", 0.5554, 0.535, 0.7801], ["O", "1a", 0.6416, 0.7394, 0.1995], ["O", "1a", 0.7232, 0.5529, 0.3342], ["O", "1a", 0.7226, 0.6562, 0.8093], ["O", "1a", 0.7314, 0.9972, 0.3764], ["O", "1a", 0.7385, 0.0041, 0.628], ["O", "1a", 0.7473, 0.3799, 0.0431], ["O", "1a", 0.7542, 0.0158, 0.8763], ["O", "1a", 0.7579, 0.0207, 0.1262], ["O", "1a", 0.7774, 0.4579, 0.5942], ["O", "1a", 0.8535, 0.2667, 0.4653], ["O", "1a", 0.9186, 0.4978, 0.0169], ["O", "1a", 0.9331, 0.2951, 0.9082], ["O", "1a", 0.9785, 0.7478, 0.627], ["O", "1a", 0.9815, 0.4307, 0.4806], ["O", "1a", 0.9884, 0.756, 0.3775], ["O", "1a", 0.9992, 0.7638, 0.1272]]}}, "values": {"formation_energy_eV_per_atom": -2.238, "energy_above_hull_meV_per_atom": 22, "cohesive_energy_eV_per_atom": 5.47, "band_gap_eV": 0.0, "states_at_fermi_level_per_eV_per_atom": 0.06, "unenhanced_sommerfeld_coefficient_mJ_per_K2_per_mol_of_atoms": 0.14, "density_g_per_cm3": 4.88, "volume_Å3_per_atom": 12.49, "magnetic_order": "ferrimagnetic", "kind_of_order_is_decided_in_this_method": false, "net_moment_μB_per_formula_unit": 0.16, "dimensions_of_bonding": 3, "is_polar": true, "nearest_neighbours_Å": {"C–O": 1.28, "B–O": 1.37, "Cu–O": 1.91, "Sr–O": 2.41}, "neighbours": {"Sr1": "9 O (8 at 2.58 to 2.74 and 1 at 3.27 Å) and 1 Cu at 3.21 Å [1 more O at 3.42 Å]", "Sr2, Sr4, Sr7 and Sr14": "9 O (8 at 2.56 to 2.77 and 1 at 3.09 to 3.14 Å) [more O from 3.44 Å]", "Sr3, Sr5 and Sr6": "9 O at 2.41 to 3.17 Å [more O from 3.24 Å]", "Sr8 and Sr13": "8 O at 2.55 to 2.69 Å [more O from 3.27 Å]", "Sr9": "10 O at 2.52 to 3.13 Å [1 more O at 3.64 Å]", "Sr10": "10 O at 2.53 to 3.17 Å and 1 Cu at 3.12 Å [1 more O at 3.70 Å]", "Sr11": "9 O (8 at 2.60 to 2.66 and 1 at 3.28 Å) and 3 Cu (1 at 3.20, 1 at 3.22 and 1 at 3.24 Å) [1 more O at 3.48 Å]", "Sr12": "10 O at 2.53 to 3.19 Å and 4 Cu at 3.17 to 3.27 Å [1 more O at 3.72 Å]", "Sr15": "8 O at 2.52 to 2.93 Å [2 more O at 3.28 to 3.29 Å]", "Sr16": "9 O at 2.49 to 3.14 Å and 4 Cu (1 at 3.14, 2 at 3.22 and 1 at 3.27 Å) [1 more O at 3.30 Å]", "Cu1, Cu2, Cu3, Cu4, Cu5, Cu7 and Cu8": "5 O (4 at 1.91 to 1.96 and 1 at 2.40 to 2.55 Å) [more O from 3.03 Å]", "Cu6": "5 O (1 at 1.92, 3 at 1.94 and 1 at 2.57 Å)", "B": "3 O (1 at 1.37, 1 at 1.38 and 1 at 1.40 Å)", "C1, C2, C3, C4, C5, C6 and C7": "3 O at 1.28 to 1.30 Å", "O1, O8, O9, O10, O12, O17, O18, O20, O21, O28, O29, O31, O32, O37, O39 and O40": "2 Cu at 1.91 to 1.96 Å (174 to 180° apart) and 4 Sr at 2.54 to 2.69 Å", "O2, O6, O11, O24, O25, O34 and O35": "1 C at 1.30 Å, 1 Cu at 2.49 to 2.57 Å and 4 Sr at 2.66 to 3.07 Å", "O3, O4, O7, O16, O22, O26 and O36": "1 C at 1.28 to 1.29 Å and 3 Sr (2 at 2.49 to 2.71 and 1 at 3.09 to 3.27 Å)", "O5, O23 and O33": "1 C at 1.28 Å and 4 Sr (2 at 2.62 to 2.69 and 2 at 3.09 to 3.19 Å)", "O13": "1 B at 1.38 Å and 4 Sr (2 at 2.58 to 2.59 and 2 at 2.94 to 2.98 Å)", "O14": "1 B at 1.37 Å and 3 Sr (1 at 2.41, 1 at 2.57 and 1 at 3.28 Å)", "O15, O27, O30 and O38": "1 C at 1.28 Å and 2 Sr at 2.51 to 2.68 Å", "O19": "1 B at 1.40 Å, 1 Cu at 2.40 Å and 4 Sr (3 at 2.57 to 2.64 and 1 at 2.97 Å)"}, "shortest_distances_of_other_pairs_Å": {"Sr–B": 3.15, "Sr–C": 3.2, "Sr–Sr": 3.45, "Cu–Cu": 3.85}, "lowest_mixture_of_other_formulas": [{"formula": "SrCO3", "space_group": "Pnma", "share_of_atoms": 0.486, "formation_energy_eV_per_atom": -2.464, "structure_is_from": "the Materials Project"}, {"formula": "SrCuO2", "space_group": "Cmcm", "share_of_atoms": 0.389, "formation_energy_eV_per_atom": -1.941, "structure_is_from": "the Materials Project"}, {"formula": "Sr3(BO3)2", "space_group": "R-3c", "share_of_atoms": 0.076, "formation_energy_eV_per_atom": -3.097, "structure_is_from": "the Materials Project"}, {"formula": "SrCu2O4", "space_group": "I4_1/a", "share_of_atoms": 0.049, "formation_energy_eV_per_atom": -1.467, "structure_is_by_analogy": true}], "energy_above_that_mixture_meV_per_atom": 22}, "notes_on_the_results": {"notes": ["DFT reaches this structure both by itself and after a learned potential has taken the relaxation's first steps. No distortion of lower symmetry was looked for, except any that an order of spins or orbitals brings, so the crystal may be unstable against one.", "Another order lies about as low in the rougher runs, and the net moment is small, so the kind of order isn't decided.", "The crystal's relaxation moved far from the starting structure.", "Through its 8 to 10 O, each Sr shares faces with 2 to 5 Sr and 1 to 3 Cu, edges with 1 to 4 Sr, 1 to 3 Cu, 0 to 1 B and 0 to 2 C, and corners with 7 to 9 Sr, 0 to 1 B and 2 to 4 C. Through its 5 O, each Cu shares faces with 4 Sr, edges with 4 Sr, and corners with 4 Cu (Cu–O–Cu 174 to 180°), 0 to 1 B and 0 to 1 C. Through its 3 O, B shares edges with 3 Sr, and corners with 5 Sr and 1 Cu. Through its 3 O, each C shares edges with 1 to 3 Sr, and corners with 5 to 7 Sr and 1 Cu.", "The formation energy is relative to fcc Sr (ferromagnetic in r²SCAN, unlike the real metal; the moments lower that metal by about 8 meV per Sr atom), fcc Cu, α-rhombohedral B, graphite and O₂ molecules.", "No other structure of this formula was found to lie lower."]}, "run_times": {"relaxation_and_ground_state": ["The learned potential PET-MAD, first guess at the structure, which DFT may not use (72 atoms): 94 s on 4 vCPUs (AMD EPYC).", "r²SCAN single point, 40 runs: from 55 s (72 atoms, 36 k-points, light settings) to 15 min (144 atoms, 24 k-points, spin-polarised, light settings) on 16 vCPUs, summing to 3.2 h.", "r²SCAN single point, 2 runs (144 atoms, 72 k-points, spin-polarised): 7.4 to 13 min each on 32 vCPUs (Intel Xeon).", "r²SCAN relaxation, 6 runs (spin-polarised): from 2.9 min (144 atoms, 24 k-points, 2 steps) to 13 min (72 atoms, 48 k-points, 10 steps) on 16 vCPUs, summing to 45 min.", "r²SCAN single point, with its SCF unconverged, 3 runs (spin-polarised, light settings): from 21 min (72 atoms, 36 k-points) to 75 min (144 atoms, 24 k-points) on 16 vCPUs (Intel Xeon), summing to 2.1 h.", "r²SCAN single point, 3 runs (spin-polarised, light settings): from 16 min (72 atoms, 36 k-points) to 46 min (144 atoms, 24 k-points) on 32 vCPUs (Intel Xeon), summing to 81 min.", "r²SCAN single point, 13 runs (spin-polarised, light settings): from 9.1 min (72 atoms, 36 k-points) to 52 min (144 atoms, 24 k-points) on 16 vCPUs, summing to 8.0 h.", "r²SCAN single point with band energies, 2 runs (72 atoms, 144 k-points, spin-polarised): 8.9 min (bands at 9 k-points) and 24 min (bands at 142 k-points) on 16 vCPUs (Intel Xeon).", "Together these used 287 vCPU-hours."]}}